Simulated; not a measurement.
{"series": "N, at the vacancy that O233 leaves in a stack of orthorhombic HfO₂(100) on amorphous SiO₂, and in stacks of the same bonding, by the share of Zr among Hf and Zr", "what_changes": "the share of Zr among Hf and Zr", "about": "These values are gathered from the members' own records, and the series may have further members that aren't given here. A pair of members is compared in the methods that have both. The methods disagree on it if two put it in opposite orders, each by more than any stated margin, and it's otherwise too close to tell if one is within that margin. Signs are counted likewise. A percentage is null where the mean size is within the margin. Agreement between methods doesn't show that they're right.", "quantities": [{"quantity": "the binding energy against the free atoms or radicals, in eV, with the Fermi level at mid-gap in the material that each member names", "methods_and_checks": [{"for": ["0%: a vacancy of O, with orthorhombic HfO₂"], "about": "Plane-wave PAW DFT, with waves that fade out about a cutoff of 510 eV and end at 561, the one k-point (¼, ¼, ¼) and 0.01 eV of Gaussian smearing. The meta-GGA r²SCAN and the screened hybrid HSE06 each relaxed all the atoms, at a fixed lattice. The learned potential PET-MAD proposed the forms. Each defect is in its lowest held charge, and a group such as OH is whole unless a note says otherwise. A layer's band edges are calculated apart, in the same functional on a k-mesh, and lined up by the potential at its inner atoms. They are the bulk material's, and lack a thin layer's confinement, though a monolayer's are those of the lone sheet. A crystal's have r²SCAN's shift from spin–orbit coupling, which nothing else has, and a glass's lie in the tails of its bands. Against 10 measured activation energies of H₂'s reaction with dangling bonds and of the H's loss, with zero-point terms, HSE06 was 0.35 eV off on average (16% of their size). That missed our marks, but beat predicting no change between like cases. The others' mean misses were: HISS 0.36 eV (17%), r²SCAN 0.39 eV (18%). At the Si and Ge of a channel, its barriers counted from H₂ in the gas were on average 0.33 eV too low (21%), and its energies to free an H atom 0.48 eV too high (18%). Some of the measured barriers count from H₂ dissolved in the oxide, which could move that first error by 0.1 eV (6%) either way. Those are all in Si, SiGe, SiC or SiO₂, and no other material's, passivant's or step's energy was checked. r²SCAN's anharmonic X–H stretches were on average 2.6% from 12 measured ones, some of them on free surfaces. That failed our check, as it did no better between like cases than predicting no change. Against 10 measured levels of dangling bonds at Si and SiC under SiO₂, HSE06 was 0.58 eV off on average (28% of the gap). That failed our check, as it did no better between like cases than predicting no change. On Si its +1/0 levels were on average 0.31 eV too low (28%), and its 0/−1 levels 0.13 eV too high (12%). On SiC those of a C adatom over a second-layer C, which may not be the measured centre, were 2.01 eV too high (62%). Against 46 measured levels of main-group defects in bulk crystals, placed in the middle of such stacks' channels, HSE06 gave a value for 43, and was 0.13 eV off on average (7% of the gap). That missed our marks, but beat predicting no change between like cases. Against 24 measured levels of transition metals placed likewise, HSE06 was 0.18 eV off on average (13% of the gap). That passed our check. Against 9 measured levels in insulators, which are less surely assigned, HSE06 gave a value for 7, and was 0.54 eV off on average (8% of the insulator's calculated gap), mostly too low. That missed our marks, but beat predicting no change between like cases. Against 36 measured valence offsets at insulators, HSE06 was 0.73 eV off on average (36% of their size), mostly too low. That missed our marks, but beat predicting no change between like cases. HSE06's isotropic hyperfine couplings were a median of 22% from 9 measured ones. That missed our marks, but beat predicting no change between like cases. For orthorhombic HfO₂(100) on amorphous SiO₂, the HSE06 barrier for holes from orthorhombic HfO₂ into amorphous SiO₂, as a mean over its interfaces, is 0.52 eV (52%) under the median of 2 laboratories' measurements."}, {"for": ["50%: a vacancy of O, with orthorhombic Hf₀.₅Zr₀.₅O₂"], "about": "Plane-wave PAW DFT, with waves that fade out about a cutoff of 510 eV and end at 561, the one k-point (¼, ¼, ¼) and 0.01 eV of Gaussian smearing. The meta-GGA r²SCAN and the screened hybrid HSE06 each relaxed all the atoms, at a fixed lattice. The learned potential PET-MAD proposed the forms. Each defect is in its lowest held charge, and a group such as OH is whole unless a note says otherwise. A layer's band edges are calculated apart, in the same functional on a k-mesh, and lined up by the potential at its inner atoms. They are the bulk material's, and lack a thin layer's confinement, though a monolayer's are those of the lone sheet. A crystal's have r²SCAN's shift from spin–orbit coupling, which nothing else has, and a glass's lie in the tails of its bands. Against 10 measured activation energies of H₂'s reaction with dangling bonds and of the H's loss, with zero-point terms, HSE06 was 0.35 eV off on average (16% of their size). That missed our marks, but beat predicting no change between like cases. The others' mean misses were: HISS 0.36 eV (17%), r²SCAN 0.39 eV (18%). At the Si and Ge of a channel, its barriers counted from H₂ in the gas were on average 0.33 eV too low (21%), and its energies to free an H atom 0.48 eV too high (18%). Some of the measured barriers count from H₂ dissolved in the oxide, which could move that first error by 0.1 eV (6%) either way. Those are all in Si, SiGe, SiC or SiO₂, and no other material's, passivant's or step's energy was checked. r²SCAN's anharmonic X–H stretches were on average 2.6% from 12 measured ones, some of them on free surfaces. That failed our check, as it did no better between like cases than predicting no change. Against 10 measured levels of dangling bonds at Si and SiC under SiO₂, HSE06 was 0.58 eV off on average (28% of the gap). That failed our check, as it did no better between like cases than predicting no change. On Si its +1/0 levels were on average 0.31 eV too low (28%), and its 0/−1 levels 0.13 eV too high (12%). On SiC those of a C adatom over a second-layer C, which may not be the measured centre, were 2.01 eV too high (62%). Against 46 measured levels of main-group defects in bulk crystals, placed in the middle of such stacks' channels, HSE06 gave a value for 43, and was 0.13 eV off on average (7% of the gap). That missed our marks, but beat predicting no change between like cases. Against 24 measured levels of transition metals placed likewise, HSE06 was 0.18 eV off on average (13% of the gap). That passed our check. Against 9 measured levels in insulators, which are less surely assigned, HSE06 gave a value for 7, and was 0.54 eV off on average (8% of the insulator's calculated gap), mostly too low. That missed our marks, but beat predicting no change between like cases. Against 36 measured valence offsets at insulators, HSE06 was 0.73 eV off on average (36% of their size), mostly too low. That missed our marks, but beat predicting no change between like cases. HSE06's isotropic hyperfine couplings were a median of 22% from 9 measured ones. That missed our marks, but beat predicting no change between like cases."}], "members": [{"member": "0%: a vacancy of O, with orthorhombic HfO₂", "note": "At mid-gap HSE06 has the charge +2 when bare, and −1 with the passivant. In HSE06's charge +5, +4 and +3 the passivated vacancy has moved or spread, by the test that the bare one has. Such a charge's energies and levels include that rearrangement. Bare: In HSE06 these atoms have left their sites in the clean stack, by up to 1.6 Å: in charge +1, Si169. The energies and levels of such a charge include that rearrangement. With the passivant: In HSE06 these atoms have left their sites in the clean stack, by up to 2.6 Å: in charge +5 and +4, Si177, O225 and O244; in charge +3, +2 and +1, O225. The energies and levels of such a charge include that rearrangement. ", "HSE06": 4.41, "HISS": 3.8, "r²SCAN": 5.24}, {"member": "50%: a vacancy of O, with orthorhombic Hf₀.₅Zr₀.₅O₂", "note": "At mid-gap HSE06 has the charge +2 when bare, and −1 with the passivant. In HSE06's charge +5 the passivant has left the vacancy's neighbours, and bonds only to O225 and O229. The vacancy has itself moved or spread, so that charge's energies and levels include a rearrangement, which the bare defect's may lack. In HSE06's charge +4 the passivant has left the vacancy's neighbours, and bonds only to O225. That charge's energies and levels are those of the open vacancy with the passivant beside it. With the passivant: In HSE06 these atoms have left their sites in the clean stack, by up to 3.1 Å: in charge +5, +4, +3, +2 and +1, O225. The energies and levels of such a charge include that rearrangement. ", "HSE06": 3.61, "HISS": 2.99, "r²SCAN": 4.43}], "agreement": {"margin": 0.05, "all methods": {"on_each_member's_sign": {"agree": 2, "disagree": 0}, "on_each_pair's_order": {"agree": 1, "disagree": 0}}, "HISS against HSE06": {"on_each_member's_sign": {"agree": 2, "disagree": 0}, "on_each_pair's_order": {"agree": 1, "disagree": 0}, "mean_difference": -0.615, "mean_absolute_difference_as_percent_of_the_mean_size": 15.3, "mean_absolute_difference_in_changes_between_members_as_percent_of_their_mean_size": 1.2}, "r²SCAN against HSE06": {"on_each_member's_sign": {"agree": 2, "disagree": 0}, "on_each_pair's_order": {"agree": 1, "disagree": 0}, "mean_difference": 0.825, "mean_absolute_difference_as_percent_of_the_mean_size": 20.6, "mean_absolute_difference_in_changes_between_members_as_percent_of_their_mean_size": 1.3}}}, {"quantity": "the energy that passivation takes up, in eV, with atoms exchanged with their elements and the Fermi level at mid-gap in the material that each member names", "methods_and_checks": [{"for": ["0%: a vacancy of O, with orthorhombic HfO₂"], "about": "Plane-wave PAW DFT, with waves that fade out about a cutoff of 510 eV and end at 561, the one k-point (¼, ¼, ¼) and 0.01 eV of Gaussian smearing. The meta-GGA r²SCAN and the screened hybrid HSE06 each relaxed all the atoms, at a fixed lattice. The learned potential PET-MAD proposed the forms. Each defect is in its lowest held charge, and a group such as OH is whole unless a note says otherwise. A layer's band edges are calculated apart, in the same functional on a k-mesh, and lined up by the potential at its inner atoms. They are the bulk material's, and lack a thin layer's confinement, though a monolayer's are those of the lone sheet. A crystal's have r²SCAN's shift from spin–orbit coupling, which nothing else has, and a glass's lie in the tails of its bands. Against 10 measured activation energies of H₂'s reaction with dangling bonds and of the H's loss, with zero-point terms, HSE06 was 0.35 eV off on average (16% of their size). That missed our marks, but beat predicting no change between like cases. The others' mean misses were: HISS 0.36 eV (17%), r²SCAN 0.39 eV (18%). At the Si and Ge of a channel, its barriers counted from H₂ in the gas were on average 0.33 eV too low (21%), and its energies to free an H atom 0.48 eV too high (18%). Some of the measured barriers count from H₂ dissolved in the oxide, which could move that first error by 0.1 eV (6%) either way. Those are all in Si, SiGe, SiC or SiO₂, and no other material's, passivant's or step's energy was checked. r²SCAN's anharmonic X–H stretches were on average 2.6% from 12 measured ones, some of them on free surfaces. That failed our check, as it did no better between like cases than predicting no change. Against 10 measured levels of dangling bonds at Si and SiC under SiO₂, HSE06 was 0.58 eV off on average (28% of the gap). That failed our check, as it did no better between like cases than predicting no change. On Si its +1/0 levels were on average 0.31 eV too low (28%), and its 0/−1 levels 0.13 eV too high (12%). On SiC those of a C adatom over a second-layer C, which may not be the measured centre, were 2.01 eV too high (62%). Against 46 measured levels of main-group defects in bulk crystals, placed in the middle of such stacks' channels, HSE06 gave a value for 43, and was 0.13 eV off on average (7% of the gap). That missed our marks, but beat predicting no change between like cases. Against 24 measured levels of transition metals placed likewise, HSE06 was 0.18 eV off on average (13% of the gap). That passed our check. Against 9 measured levels in insulators, which are less surely assigned, HSE06 gave a value for 7, and was 0.54 eV off on average (8% of the insulator's calculated gap), mostly too low. That missed our marks, but beat predicting no change between like cases. Against 36 measured valence offsets at insulators, HSE06 was 0.73 eV off on average (36% of their size), mostly too low. That missed our marks, but beat predicting no change between like cases. HSE06's isotropic hyperfine couplings were a median of 22% from 9 measured ones. That missed our marks, but beat predicting no change between like cases. For orthorhombic HfO₂(100) on amorphous SiO₂, the HSE06 barrier for holes from orthorhombic HfO₂ into amorphous SiO₂, as a mean over its interfaces, is 0.52 eV (52%) under the median of 2 laboratories' measurements."}, {"for": ["50%: a vacancy of O, with orthorhombic Hf₀.₅Zr₀.₅O₂"], "about": "Plane-wave PAW DFT, with waves that fade out about a cutoff of 510 eV and end at 561, the one k-point (¼, ¼, ¼) and 0.01 eV of Gaussian smearing. The meta-GGA r²SCAN and the screened hybrid HSE06 each relaxed all the atoms, at a fixed lattice. The learned potential PET-MAD proposed the forms. Each defect is in its lowest held charge, and a group such as OH is whole unless a note says otherwise. A layer's band edges are calculated apart, in the same functional on a k-mesh, and lined up by the potential at its inner atoms. They are the bulk material's, and lack a thin layer's confinement, though a monolayer's are those of the lone sheet. A crystal's have r²SCAN's shift from spin–orbit coupling, which nothing else has, and a glass's lie in the tails of its bands. Against 10 measured activation energies of H₂'s reaction with dangling bonds and of the H's loss, with zero-point terms, HSE06 was 0.35 eV off on average (16% of their size). That missed our marks, but beat predicting no change between like cases. The others' mean misses were: HISS 0.36 eV (17%), r²SCAN 0.39 eV (18%). At the Si and Ge of a channel, its barriers counted from H₂ in the gas were on average 0.33 eV too low (21%), and its energies to free an H atom 0.48 eV too high (18%). Some of the measured barriers count from H₂ dissolved in the oxide, which could move that first error by 0.1 eV (6%) either way. Those are all in Si, SiGe, SiC or SiO₂, and no other material's, passivant's or step's energy was checked. r²SCAN's anharmonic X–H stretches were on average 2.6% from 12 measured ones, some of them on free surfaces. That failed our check, as it did no better between like cases than predicting no change. Against 10 measured levels of dangling bonds at Si and SiC under SiO₂, HSE06 was 0.58 eV off on average (28% of the gap). That failed our check, as it did no better between like cases than predicting no change. On Si its +1/0 levels were on average 0.31 eV too low (28%), and its 0/−1 levels 0.13 eV too high (12%). On SiC those of a C adatom over a second-layer C, which may not be the measured centre, were 2.01 eV too high (62%). Against 46 measured levels of main-group defects in bulk crystals, placed in the middle of such stacks' channels, HSE06 gave a value for 43, and was 0.13 eV off on average (7% of the gap). That missed our marks, but beat predicting no change between like cases. Against 24 measured levels of transition metals placed likewise, HSE06 was 0.18 eV off on average (13% of the gap). That passed our check. Against 9 measured levels in insulators, which are less surely assigned, HSE06 gave a value for 7, and was 0.54 eV off on average (8% of the insulator's calculated gap), mostly too low. That missed our marks, but beat predicting no change between like cases. Against 36 measured valence offsets at insulators, HSE06 was 0.73 eV off on average (36% of their size), mostly too low. That missed our marks, but beat predicting no change between like cases. HSE06's isotropic hyperfine couplings were a median of 22% from 9 measured ones. That missed our marks, but beat predicting no change between like cases."}], "members": [{"member": "0%: a vacancy of O, with orthorhombic HfO₂", "note": "At mid-gap HSE06 has the charge +2 when bare, and −1 with the passivant. In HSE06's charge +5, +4 and +3 the passivated vacancy has moved or spread, by the test that the bare one has. Such a charge's energies and levels include that rearrangement. Bare: In HSE06 these atoms have left their sites in the clean stack, by up to 1.6 Å: in charge +1, Si169. The energies and levels of such a charge include that rearrangement. With the passivant: In HSE06 these atoms have left their sites in the clean stack, by up to 2.6 Å: in charge +5 and +4, Si177, O225 and O244; in charge +3, +2 and +1, O225. The energies and levels of such a charge include that rearrangement. ", "HSE06": 0.49, "HISS": 0.89}, {"member": "50%: a vacancy of O, with orthorhombic Hf₀.₅Zr₀.₅O₂", "note": "At mid-gap HSE06 has the charge +2 when bare, and −1 with the passivant. In HSE06's charge +5 the passivant has left the vacancy's neighbours, and bonds only to O225 and O229. The vacancy has itself moved or spread, so that charge's energies and levels include a rearrangement, which the bare defect's may lack. In HSE06's charge +4 the passivant has left the vacancy's neighbours, and bonds only to O225. That charge's energies and levels are those of the open vacancy with the passivant beside it. With the passivant: In HSE06 these atoms have left their sites in the clean stack, by up to 3.1 Å: in charge +5, +4, +3, +2 and +1, O225. The energies and levels of such a charge include that rearrangement. ", "HSE06": 1.3, "HISS": 1.7, "r²SCAN": 0.35}]}, {"quantity": "the level +5/+4 with the passivant, in eV over the valence edge of the material that each member names", "methods_and_checks": [{"for": ["0%: a vacancy of O, with orthorhombic HfO₂"], "about": "Plane-wave PAW DFT, with waves that fade out about a cutoff of 510 eV and end at 561, the one k-point (¼, ¼, ¼) and 0.01 eV of Gaussian smearing. The meta-GGA r²SCAN and the screened hybrid HSE06 each relaxed all the atoms, at a fixed lattice. The learned potential PET-MAD proposed the forms. Each defect is in its lowest held charge, and a group such as OH is whole unless a note says otherwise. A layer's band edges are calculated apart, in the same functional on a k-mesh, and lined up by the potential at its inner atoms. They are the bulk material's, and lack a thin layer's confinement, though a monolayer's are those of the lone sheet. A crystal's have r²SCAN's shift from spin–orbit coupling, which nothing else has, and a glass's lie in the tails of its bands. Against 10 measured activation energies of H₂'s reaction with dangling bonds and of the H's loss, with zero-point terms, HSE06 was 0.35 eV off on average (16% of their size). That missed our marks, but beat predicting no change between like cases. The others' mean misses were: HISS 0.36 eV (17%), r²SCAN 0.39 eV (18%). At the Si and Ge of a channel, its barriers counted from H₂ in the gas were on average 0.33 eV too low (21%), and its energies to free an H atom 0.48 eV too high (18%). Some of the measured barriers count from H₂ dissolved in the oxide, which could move that first error by 0.1 eV (6%) either way. Those are all in Si, SiGe, SiC or SiO₂, and no other material's, passivant's or step's energy was checked. r²SCAN's anharmonic X–H stretches were on average 2.6% from 12 measured ones, some of them on free surfaces. That failed our check, as it did no better between like cases than predicting no change. Against 10 measured levels of dangling bonds at Si and SiC under SiO₂, HSE06 was 0.58 eV off on average (28% of the gap). That failed our check, as it did no better between like cases than predicting no change. On Si its +1/0 levels were on average 0.31 eV too low (28%), and its 0/−1 levels 0.13 eV too high (12%). On SiC those of a C adatom over a second-layer C, which may not be the measured centre, were 2.01 eV too high (62%). Against 46 measured levels of main-group defects in bulk crystals, placed in the middle of such stacks' channels, HSE06 gave a value for 43, and was 0.13 eV off on average (7% of the gap). That missed our marks, but beat predicting no change between like cases. Against 24 measured levels of transition metals placed likewise, HSE06 was 0.18 eV off on average (13% of the gap). That passed our check. Against 9 measured levels in insulators, which are less surely assigned, HSE06 gave a value for 7, and was 0.54 eV off on average (8% of the insulator's calculated gap), mostly too low. That missed our marks, but beat predicting no change between like cases. Against 36 measured valence offsets at insulators, HSE06 was 0.73 eV off on average (36% of their size), mostly too low. That missed our marks, but beat predicting no change between like cases. HSE06's isotropic hyperfine couplings were a median of 22% from 9 measured ones. That missed our marks, but beat predicting no change between like cases. For orthorhombic HfO₂(100) on amorphous SiO₂, the HSE06 barrier for holes from orthorhombic HfO₂ into amorphous SiO₂, as a mean over its interfaces, is 0.52 eV (52%) under the median of 2 laboratories' measurements."}, {"for": ["50%: a vacancy of O, with orthorhombic Hf₀.₅Zr₀.₅O₂"], "about": "Plane-wave PAW DFT, with waves that fade out about a cutoff of 510 eV and end at 561, the one k-point (¼, ¼, ¼) and 0.01 eV of Gaussian smearing. The meta-GGA r²SCAN and the screened hybrid HSE06 each relaxed all the atoms, at a fixed lattice. The learned potential PET-MAD proposed the forms. Each defect is in its lowest held charge, and a group such as OH is whole unless a note says otherwise. A layer's band edges are calculated apart, in the same functional on a k-mesh, and lined up by the potential at its inner atoms. They are the bulk material's, and lack a thin layer's confinement, though a monolayer's are those of the lone sheet. A crystal's have r²SCAN's shift from spin–orbit coupling, which nothing else has, and a glass's lie in the tails of its bands. Against 10 measured activation energies of H₂'s reaction with dangling bonds and of the H's loss, with zero-point terms, HSE06 was 0.35 eV off on average (16% of their size). That missed our marks, but beat predicting no change between like cases. The others' mean misses were: HISS 0.36 eV (17%), r²SCAN 0.39 eV (18%). At the Si and Ge of a channel, its barriers counted from H₂ in the gas were on average 0.33 eV too low (21%), and its energies to free an H atom 0.48 eV too high (18%). Some of the measured barriers count from H₂ dissolved in the oxide, which could move that first error by 0.1 eV (6%) either way. Those are all in Si, SiGe, SiC or SiO₂, and no other material's, passivant's or step's energy was checked. r²SCAN's anharmonic X–H stretches were on average 2.6% from 12 measured ones, some of them on free surfaces. That failed our check, as it did no better between like cases than predicting no change. Against 10 measured levels of dangling bonds at Si and SiC under SiO₂, HSE06 was 0.58 eV off on average (28% of the gap). That failed our check, as it did no better between like cases than predicting no change. On Si its +1/0 levels were on average 0.31 eV too low (28%), and its 0/−1 levels 0.13 eV too high (12%). On SiC those of a C adatom over a second-layer C, which may not be the measured centre, were 2.01 eV too high (62%). Against 46 measured levels of main-group defects in bulk crystals, placed in the middle of such stacks' channels, HSE06 gave a value for 43, and was 0.13 eV off on average (7% of the gap). That missed our marks, but beat predicting no change between like cases. Against 24 measured levels of transition metals placed likewise, HSE06 was 0.18 eV off on average (13% of the gap). That passed our check. Against 9 measured levels in insulators, which are less surely assigned, HSE06 gave a value for 7, and was 0.54 eV off on average (8% of the insulator's calculated gap), mostly too low. That missed our marks, but beat predicting no change between like cases. Against 36 measured valence offsets at insulators, HSE06 was 0.73 eV off on average (36% of their size), mostly too low. That missed our marks, but beat predicting no change between like cases. HSE06's isotropic hyperfine couplings were a median of 22% from 9 measured ones. That missed our marks, but beat predicting no change between like cases."}], "members": [{"member": "0%: a vacancy of O, with orthorhombic HfO₂", "note": "In HSE06 these two charges are never the lowest together. In HSE06's charge +5, +4 and +3 the passivated vacancy has moved or spread, by the test that the bare one has. Such a charge's energies and levels include that rearrangement. Bare: In HSE06 these atoms have left their sites in the clean stack, by up to 1.6 Å: in charge +1, Si169. The energies and levels of such a charge include that rearrangement. With the passivant: In HSE06 these atoms have left their sites in the clean stack, by up to 2.6 Å: in charge +5 and +4, Si177, O225 and O244; in charge +3, +2 and +1, O225. The energies and levels of such a charge include that rearrangement. ", "HSE06": 2.31, "HISS": 2.73, "TASK": 1.93, "r²SCAN": 1.54}, {"member": "50%: a vacancy of O, with orthorhombic Hf₀.₅Zr₀.₅O₂", "note": "In HSE06 these two charges are never the lowest together. In HSE06's charge +5 the passivant has left the vacancy's neighbours, and bonds only to O225 and O229. The vacancy has itself moved or spread, so that charge's energies and levels include a rearrangement, which the bare defect's may lack. In HSE06's charge +4 the passivant has left the vacancy's neighbours, and bonds only to O225. That charge's energies and levels are those of the open vacancy with the passivant beside it. With the passivant: In HSE06 these atoms have left their sites in the clean stack, by up to 3.1 Å: in charge +5, +4, +3, +2 and +1, O225. The energies and levels of such a charge include that rearrangement. ", "HSE06": 2.02, "HISS": 2.56, "TASK": 1.11, "r²SCAN": 1.14}], "agreement": {"margin": 0.05, "HISS against HSE06": {"on_each_member's_sign": {"agree": 2, "disagree": 0}, "on_each_pair's_order": {"agree": 1, "disagree": 0}, "mean_difference": 0.48, "mean_absolute_difference_as_percent_of_the_mean_size": 22.2, "mean_absolute_difference_in_changes_between_members_as_percent_of_their_mean_size": 41.4}, "TASK against HSE06": {"on_each_member's_sign": {"agree": 2, "disagree": 0}, "on_each_pair's_order": {"agree": 1, "disagree": 0}, "mean_difference": -0.645, "mean_absolute_difference_as_percent_of_the_mean_size": 29.8, "mean_absolute_difference_in_changes_between_members_as_percent_of_their_mean_size": 182.8}, "r²SCAN against HSE06": {"on_each_member's_sign": {"agree": 2, "disagree": 0}, "on_each_pair's_order": {"agree": 1, "disagree": 0}, "mean_difference": -0.825, "mean_absolute_difference_as_percent_of_the_mean_size": 38.1, "mean_absolute_difference_in_changes_between_members_as_percent_of_their_mean_size": 37.9}}}, {"quantity": "the level +4/+3 with the passivant, in eV over the valence edge of the material that each member names", "methods_and_checks": [{"for": ["0%: a vacancy of O, with orthorhombic HfO₂"], "about": "Plane-wave PAW DFT, with waves that fade out about a cutoff of 510 eV and end at 561, the one k-point (¼, ¼, ¼) and 0.01 eV of Gaussian smearing. The meta-GGA r²SCAN and the screened hybrid HSE06 each relaxed all the atoms, at a fixed lattice. The learned potential PET-MAD proposed the forms. Each defect is in its lowest held charge, and a group such as OH is whole unless a note says otherwise. A layer's band edges are calculated apart, in the same functional on a k-mesh, and lined up by the potential at its inner atoms. They are the bulk material's, and lack a thin layer's confinement, though a monolayer's are those of the lone sheet. A crystal's have r²SCAN's shift from spin–orbit coupling, which nothing else has, and a glass's lie in the tails of its bands. Against 10 measured activation energies of H₂'s reaction with dangling bonds and of the H's loss, with zero-point terms, HSE06 was 0.35 eV off on average (16% of their size). That missed our marks, but beat predicting no change between like cases. The others' mean misses were: HISS 0.36 eV (17%), r²SCAN 0.39 eV (18%). At the Si and Ge of a channel, its barriers counted from H₂ in the gas were on average 0.33 eV too low (21%), and its energies to free an H atom 0.48 eV too high (18%). Some of the measured barriers count from H₂ dissolved in the oxide, which could move that first error by 0.1 eV (6%) either way. Those are all in Si, SiGe, SiC or SiO₂, and no other material's, passivant's or step's energy was checked. r²SCAN's anharmonic X–H stretches were on average 2.6% from 12 measured ones, some of them on free surfaces. That failed our check, as it did no better between like cases than predicting no change. Against 10 measured levels of dangling bonds at Si and SiC under SiO₂, HSE06 was 0.58 eV off on average (28% of the gap). That failed our check, as it did no better between like cases than predicting no change. On Si its +1/0 levels were on average 0.31 eV too low (28%), and its 0/−1 levels 0.13 eV too high (12%). On SiC those of a C adatom over a second-layer C, which may not be the measured centre, were 2.01 eV too high (62%). Against 46 measured levels of main-group defects in bulk crystals, placed in the middle of such stacks' channels, HSE06 gave a value for 43, and was 0.13 eV off on average (7% of the gap). That missed our marks, but beat predicting no change between like cases. Against 24 measured levels of transition metals placed likewise, HSE06 was 0.18 eV off on average (13% of the gap). That passed our check. Against 9 measured levels in insulators, which are less surely assigned, HSE06 gave a value for 7, and was 0.54 eV off on average (8% of the insulator's calculated gap), mostly too low. That missed our marks, but beat predicting no change between like cases. Against 36 measured valence offsets at insulators, HSE06 was 0.73 eV off on average (36% of their size), mostly too low. That missed our marks, but beat predicting no change between like cases. HSE06's isotropic hyperfine couplings were a median of 22% from 9 measured ones. That missed our marks, but beat predicting no change between like cases. For orthorhombic HfO₂(100) on amorphous SiO₂, the HSE06 barrier for holes from orthorhombic HfO₂ into amorphous SiO₂, as a mean over its interfaces, is 0.52 eV (52%) under the median of 2 laboratories' measurements."}, {"for": ["50%: a vacancy of O, with orthorhombic Hf₀.₅Zr₀.₅O₂"], "about": "Plane-wave PAW DFT, with waves that fade out about a cutoff of 510 eV and end at 561, the one k-point (¼, ¼, ¼) and 0.01 eV of Gaussian smearing. The meta-GGA r²SCAN and the screened hybrid HSE06 each relaxed all the atoms, at a fixed lattice. The learned potential PET-MAD proposed the forms. Each defect is in its lowest held charge, and a group such as OH is whole unless a note says otherwise. A layer's band edges are calculated apart, in the same functional on a k-mesh, and lined up by the potential at its inner atoms. They are the bulk material's, and lack a thin layer's confinement, though a monolayer's are those of the lone sheet. A crystal's have r²SCAN's shift from spin–orbit coupling, which nothing else has, and a glass's lie in the tails of its bands. Against 10 measured activation energies of H₂'s reaction with dangling bonds and of the H's loss, with zero-point terms, HSE06 was 0.35 eV off on average (16% of their size). That missed our marks, but beat predicting no change between like cases. The others' mean misses were: HISS 0.36 eV (17%), r²SCAN 0.39 eV (18%). At the Si and Ge of a channel, its barriers counted from H₂ in the gas were on average 0.33 eV too low (21%), and its energies to free an H atom 0.48 eV too high (18%). Some of the measured barriers count from H₂ dissolved in the oxide, which could move that first error by 0.1 eV (6%) either way. Those are all in Si, SiGe, SiC or SiO₂, and no other material's, passivant's or step's energy was checked. r²SCAN's anharmonic X–H stretches were on average 2.6% from 12 measured ones, some of them on free surfaces. That failed our check, as it did no better between like cases than predicting no change. Against 10 measured levels of dangling bonds at Si and SiC under SiO₂, HSE06 was 0.58 eV off on average (28% of the gap). That failed our check, as it did no better between like cases than predicting no change. On Si its +1/0 levels were on average 0.31 eV too low (28%), and its 0/−1 levels 0.13 eV too high (12%). On SiC those of a C adatom over a second-layer C, which may not be the measured centre, were 2.01 eV too high (62%). Against 46 measured levels of main-group defects in bulk crystals, placed in the middle of such stacks' channels, HSE06 gave a value for 43, and was 0.13 eV off on average (7% of the gap). That missed our marks, but beat predicting no change between like cases. Against 24 measured levels of transition metals placed likewise, HSE06 was 0.18 eV off on average (13% of the gap). That passed our check. Against 9 measured levels in insulators, which are less surely assigned, HSE06 gave a value for 7, and was 0.54 eV off on average (8% of the insulator's calculated gap), mostly too low. That missed our marks, but beat predicting no change between like cases. Against 36 measured valence offsets at insulators, HSE06 was 0.73 eV off on average (36% of their size), mostly too low. That missed our marks, but beat predicting no change between like cases. HSE06's isotropic hyperfine couplings were a median of 22% from 9 measured ones. That missed our marks, but beat predicting no change between like cases."}], "members": [{"member": "0%: a vacancy of O, with orthorhombic HfO₂", "note": "In HSE06 these two charges are never the lowest together. In HSE06's charge +5, +4 and +3 the passivated vacancy has moved or spread, by the test that the bare one has. Such a charge's energies and levels include that rearrangement. Bare: In HSE06 these atoms have left their sites in the clean stack, by up to 1.6 Å: in charge +1, Si169. The energies and levels of such a charge include that rearrangement. With the passivant: In HSE06 these atoms have left their sites in the clean stack, by up to 2.6 Å: in charge +5 and +4, Si177, O225 and O244; in charge +3, +2 and +1, O225. The energies and levels of such a charge include that rearrangement. ", "HSE06": 2.2, "HISS": 2.68, "TASK": 1.09, "r²SCAN": 1.21}, {"member": "50%: a vacancy of O, with orthorhombic Hf₀.₅Zr₀.₅O₂", "note": "In HSE06 these two charges are never the lowest together. In HSE06's charge +5 the passivant has left the vacancy's neighbours, and bonds only to O225 and O229. The vacancy has itself moved or spread, so that charge's energies and levels include a rearrangement, which the bare defect's may lack. In HSE06's charge +4 the passivant has left the vacancy's neighbours, and bonds only to O225. That charge's energies and levels are those of the open vacancy with the passivant beside it. With the passivant: In HSE06 these atoms have left their sites in the clean stack, by up to 3.1 Å: in charge +5, +4, +3, +2 and +1, O225. The energies and levels of such a charge include that rearrangement. ", "HSE06": 1.65, "HISS": 2.04, "TASK": 1.07, "r²SCAN": 0.82}], "agreement": {"margin": 0.05, "HISS against HSE06": {"on_each_member's_sign": {"agree": 2, "disagree": 0}, "on_each_pair's_order": {"agree": 1, "disagree": 0}, "mean_difference": 0.435, "mean_absolute_difference_as_percent_of_the_mean_size": 22.6, "mean_absolute_difference_in_changes_between_members_as_percent_of_their_mean_size": 16.4}, "TASK against HSE06": {"on_each_member's_sign": {"agree": 2, "disagree": 0}, "on_each_pair's_order": {"agree": 0, "disagree": 0, "too_close_to_tell": 1}, "mean_difference": -0.845, "mean_absolute_difference_as_percent_of_the_mean_size": 43.9, "mean_absolute_difference_in_changes_between_members_as_percent_of_their_mean_size": 96.4}, "r²SCAN against HSE06": {"on_each_member's_sign": {"agree": 2, "disagree": 0}, "on_each_pair's_order": {"agree": 1, "disagree": 0}, "mean_difference": -0.91, "mean_absolute_difference_as_percent_of_the_mean_size": 47.3, "mean_absolute_difference_in_changes_between_members_as_percent_of_their_mean_size": 29.1}}}, {"quantity": "the level +3/+2 with the passivant, in eV over the valence edge of the material that each member names", "methods_and_checks": [{"for": ["0%: a vacancy of O, with orthorhombic HfO₂"], "about": "Plane-wave PAW DFT, with waves that fade out about a cutoff of 510 eV and end at 561, the one k-point (¼, ¼, ¼) and 0.01 eV of Gaussian smearing. The meta-GGA r²SCAN and the screened hybrid HSE06 each relaxed all the atoms, at a fixed lattice. The learned potential PET-MAD proposed the forms. Each defect is in its lowest held charge, and a group such as OH is whole unless a note says otherwise. A layer's band edges are calculated apart, in the same functional on a k-mesh, and lined up by the potential at its inner atoms. They are the bulk material's, and lack a thin layer's confinement, though a monolayer's are those of the lone sheet. A crystal's have r²SCAN's shift from spin–orbit coupling, which nothing else has, and a glass's lie in the tails of its bands. Against 10 measured activation energies of H₂'s reaction with dangling bonds and of the H's loss, with zero-point terms, HSE06 was 0.35 eV off on average (16% of their size). That missed our marks, but beat predicting no change between like cases. The others' mean misses were: HISS 0.36 eV (17%), r²SCAN 0.39 eV (18%). At the Si and Ge of a channel, its barriers counted from H₂ in the gas were on average 0.33 eV too low (21%), and its energies to free an H atom 0.48 eV too high (18%). Some of the measured barriers count from H₂ dissolved in the oxide, which could move that first error by 0.1 eV (6%) either way. Those are all in Si, SiGe, SiC or SiO₂, and no other material's, passivant's or step's energy was checked. r²SCAN's anharmonic X–H stretches were on average 2.6% from 12 measured ones, some of them on free surfaces. That failed our check, as it did no better between like cases than predicting no change. Against 10 measured levels of dangling bonds at Si and SiC under SiO₂, HSE06 was 0.58 eV off on average (28% of the gap). That failed our check, as it did no better between like cases than predicting no change. On Si its +1/0 levels were on average 0.31 eV too low (28%), and its 0/−1 levels 0.13 eV too high (12%). On SiC those of a C adatom over a second-layer C, which may not be the measured centre, were 2.01 eV too high (62%). Against 46 measured levels of main-group defects in bulk crystals, placed in the middle of such stacks' channels, HSE06 gave a value for 43, and was 0.13 eV off on average (7% of the gap). That missed our marks, but beat predicting no change between like cases. Against 24 measured levels of transition metals placed likewise, HSE06 was 0.18 eV off on average (13% of the gap). That passed our check. Against 9 measured levels in insulators, which are less surely assigned, HSE06 gave a value for 7, and was 0.54 eV off on average (8% of the insulator's calculated gap), mostly too low. That missed our marks, but beat predicting no change between like cases. Against 36 measured valence offsets at insulators, HSE06 was 0.73 eV off on average (36% of their size), mostly too low. That missed our marks, but beat predicting no change between like cases. HSE06's isotropic hyperfine couplings were a median of 22% from 9 measured ones. That missed our marks, but beat predicting no change between like cases. For orthorhombic HfO₂(100) on amorphous SiO₂, the HSE06 barrier for holes from orthorhombic HfO₂ into amorphous SiO₂, as a mean over its interfaces, is 0.52 eV (52%) under the median of 2 laboratories' measurements."}, {"for": ["50%: a vacancy of O, with orthorhombic Hf₀.₅Zr₀.₅O₂"], "about": "Plane-wave PAW DFT, with waves that fade out about a cutoff of 510 eV and end at 561, the one k-point (¼, ¼, ¼) and 0.01 eV of Gaussian smearing. The meta-GGA r²SCAN and the screened hybrid HSE06 each relaxed all the atoms, at a fixed lattice. The learned potential PET-MAD proposed the forms. Each defect is in its lowest held charge, and a group such as OH is whole unless a note says otherwise. A layer's band edges are calculated apart, in the same functional on a k-mesh, and lined up by the potential at its inner atoms. They are the bulk material's, and lack a thin layer's confinement, though a monolayer's are those of the lone sheet. A crystal's have r²SCAN's shift from spin–orbit coupling, which nothing else has, and a glass's lie in the tails of its bands. Against 10 measured activation energies of H₂'s reaction with dangling bonds and of the H's loss, with zero-point terms, HSE06 was 0.35 eV off on average (16% of their size). That missed our marks, but beat predicting no change between like cases. The others' mean misses were: HISS 0.36 eV (17%), r²SCAN 0.39 eV (18%). At the Si and Ge of a channel, its barriers counted from H₂ in the gas were on average 0.33 eV too low (21%), and its energies to free an H atom 0.48 eV too high (18%). Some of the measured barriers count from H₂ dissolved in the oxide, which could move that first error by 0.1 eV (6%) either way. Those are all in Si, SiGe, SiC or SiO₂, and no other material's, passivant's or step's energy was checked. r²SCAN's anharmonic X–H stretches were on average 2.6% from 12 measured ones, some of them on free surfaces. That failed our check, as it did no better between like cases than predicting no change. Against 10 measured levels of dangling bonds at Si and SiC under SiO₂, HSE06 was 0.58 eV off on average (28% of the gap). That failed our check, as it did no better between like cases than predicting no change. On Si its +1/0 levels were on average 0.31 eV too low (28%), and its 0/−1 levels 0.13 eV too high (12%). On SiC those of a C adatom over a second-layer C, which may not be the measured centre, were 2.01 eV too high (62%). Against 46 measured levels of main-group defects in bulk crystals, placed in the middle of such stacks' channels, HSE06 gave a value for 43, and was 0.13 eV off on average (7% of the gap). That missed our marks, but beat predicting no change between like cases. Against 24 measured levels of transition metals placed likewise, HSE06 was 0.18 eV off on average (13% of the gap). That passed our check. Against 9 measured levels in insulators, which are less surely assigned, HSE06 gave a value for 7, and was 0.54 eV off on average (8% of the insulator's calculated gap), mostly too low. That missed our marks, but beat predicting no change between like cases. Against 36 measured valence offsets at insulators, HSE06 was 0.73 eV off on average (36% of their size), mostly too low. That missed our marks, but beat predicting no change between like cases. HSE06's isotropic hyperfine couplings were a median of 22% from 9 measured ones. That missed our marks, but beat predicting no change between like cases."}], "members": [{"member": "0%: a vacancy of O, with orthorhombic HfO₂", "note": "In HSE06 these two charges are never the lowest together. In HSE06's charge +5, +4 and +3 the passivated vacancy has moved or spread, by the test that the bare one has. Such a charge's energies and levels include that rearrangement. Bare: In HSE06 these atoms have left their sites in the clean stack, by up to 1.6 Å: in charge +1, Si169. The energies and levels of such a charge include that rearrangement. With the passivant: In HSE06 these atoms have left their sites in the clean stack, by up to 2.6 Å: in charge +5 and +4, Si177, O225 and O244; in charge +3, +2 and +1, O225. The energies and levels of such a charge include that rearrangement. ", "HSE06": 2.18, "HISS": 2.81, "TASK": 2.01, "r²SCAN": 1.45}, {"member": "50%: a vacancy of O, with orthorhombic Hf₀.₅Zr₀.₅O₂", "note": "In HSE06 these two charges are never the lowest together. In HSE06's charge +5 the passivant has left the vacancy's neighbours, and bonds only to O225 and O229. The vacancy has itself moved or spread, so that charge's energies and levels include a rearrangement, which the bare defect's may lack. In HSE06's charge +4 the passivant has left the vacancy's neighbours, and bonds only to O225. That charge's energies and levels are those of the open vacancy with the passivant beside it. With the passivant: In HSE06 these atoms have left their sites in the clean stack, by up to 3.1 Å: in charge +5, +4, +3, +2 and +1, O225. The energies and levels of such a charge include that rearrangement. ", "HSE06": 2.26, "HISS": 2.83, "TASK": 2.21, "r²SCAN": 1.55}], "agreement": {"margin": 0.05, "HISS against HSE06": {"on_each_member's_sign": {"agree": 2, "disagree": 0}, "on_each_pair's_order": {"agree": 0, "disagree": 0, "too_close_to_tell": 1}, "mean_difference": 0.6, "mean_absolute_difference_as_percent_of_the_mean_size": 27.0, "mean_absolute_difference_in_changes_between_members_as_percent_of_their_mean_size": 75.0}, "TASK against HSE06": {"on_each_member's_sign": {"agree": 2, "disagree": 0}, "on_each_pair's_order": {"agree": 1, "disagree": 0}, "mean_difference": -0.11, "mean_absolute_difference_as_percent_of_the_mean_size": 5.0, "mean_absolute_difference_in_changes_between_members_as_percent_of_their_mean_size": 150.0}, "r²SCAN against HSE06": {"on_each_member's_sign": {"agree": 2, "disagree": 0}, "on_each_pair's_order": {"agree": 1, "disagree": 0}, "mean_difference": -0.72, "mean_absolute_difference_as_percent_of_the_mean_size": 32.4, "mean_absolute_difference_in_changes_between_members_as_percent_of_their_mean_size": 25.0}}}, {"quantity": "the level +2/+1 with the passivant, in eV over the valence edge of the material that each member names", "methods_and_checks": [{"for": ["0%: a vacancy of O, with orthorhombic HfO₂"], "about": "Plane-wave PAW DFT, with waves that fade out about a cutoff of 510 eV and end at 561, the one k-point (¼, ¼, ¼) and 0.01 eV of Gaussian smearing. The meta-GGA r²SCAN and the screened hybrid HSE06 each relaxed all the atoms, at a fixed lattice. The learned potential PET-MAD proposed the forms. Each defect is in its lowest held charge, and a group such as OH is whole unless a note says otherwise. A layer's band edges are calculated apart, in the same functional on a k-mesh, and lined up by the potential at its inner atoms. They are the bulk material's, and lack a thin layer's confinement, though a monolayer's are those of the lone sheet. A crystal's have r²SCAN's shift from spin–orbit coupling, which nothing else has, and a glass's lie in the tails of its bands. Against 10 measured activation energies of H₂'s reaction with dangling bonds and of the H's loss, with zero-point terms, HSE06 was 0.35 eV off on average (16% of their size). That missed our marks, but beat predicting no change between like cases. The others' mean misses were: HISS 0.36 eV (17%), r²SCAN 0.39 eV (18%). At the Si and Ge of a channel, its barriers counted from H₂ in the gas were on average 0.33 eV too low (21%), and its energies to free an H atom 0.48 eV too high (18%). Some of the measured barriers count from H₂ dissolved in the oxide, which could move that first error by 0.1 eV (6%) either way. Those are all in Si, SiGe, SiC or SiO₂, and no other material's, passivant's or step's energy was checked. r²SCAN's anharmonic X–H stretches were on average 2.6% from 12 measured ones, some of them on free surfaces. That failed our check, as it did no better between like cases than predicting no change. Against 10 measured levels of dangling bonds at Si and SiC under SiO₂, HSE06 was 0.58 eV off on average (28% of the gap). That failed our check, as it did no better between like cases than predicting no change. On Si its +1/0 levels were on average 0.31 eV too low (28%), and its 0/−1 levels 0.13 eV too high (12%). On SiC those of a C adatom over a second-layer C, which may not be the measured centre, were 2.01 eV too high (62%). Against 46 measured levels of main-group defects in bulk crystals, placed in the middle of such stacks' channels, HSE06 gave a value for 43, and was 0.13 eV off on average (7% of the gap). That missed our marks, but beat predicting no change between like cases. Against 24 measured levels of transition metals placed likewise, HSE06 was 0.18 eV off on average (13% of the gap). That passed our check. Against 9 measured levels in insulators, which are less surely assigned, HSE06 gave a value for 7, and was 0.54 eV off on average (8% of the insulator's calculated gap), mostly too low. That missed our marks, but beat predicting no change between like cases. Against 36 measured valence offsets at insulators, HSE06 was 0.73 eV off on average (36% of their size), mostly too low. That missed our marks, but beat predicting no change between like cases. HSE06's isotropic hyperfine couplings were a median of 22% from 9 measured ones. That missed our marks, but beat predicting no change between like cases. For orthorhombic HfO₂(100) on amorphous SiO₂, the HSE06 barrier for holes from orthorhombic HfO₂ into amorphous SiO₂, as a mean over its interfaces, is 0.52 eV (52%) under the median of 2 laboratories' measurements."}, {"for": ["50%: a vacancy of O, with orthorhombic Hf₀.₅Zr₀.₅O₂"], "about": "Plane-wave PAW DFT, with waves that fade out about a cutoff of 510 eV and end at 561, the one k-point (¼, ¼, ¼) and 0.01 eV of Gaussian smearing. The meta-GGA r²SCAN and the screened hybrid HSE06 each relaxed all the atoms, at a fixed lattice. The learned potential PET-MAD proposed the forms. Each defect is in its lowest held charge, and a group such as OH is whole unless a note says otherwise. A layer's band edges are calculated apart, in the same functional on a k-mesh, and lined up by the potential at its inner atoms. They are the bulk material's, and lack a thin layer's confinement, though a monolayer's are those of the lone sheet. A crystal's have r²SCAN's shift from spin–orbit coupling, which nothing else has, and a glass's lie in the tails of its bands. Against 10 measured activation energies of H₂'s reaction with dangling bonds and of the H's loss, with zero-point terms, HSE06 was 0.35 eV off on average (16% of their size). That missed our marks, but beat predicting no change between like cases. The others' mean misses were: HISS 0.36 eV (17%), r²SCAN 0.39 eV (18%). At the Si and Ge of a channel, its barriers counted from H₂ in the gas were on average 0.33 eV too low (21%), and its energies to free an H atom 0.48 eV too high (18%). Some of the measured barriers count from H₂ dissolved in the oxide, which could move that first error by 0.1 eV (6%) either way. Those are all in Si, SiGe, SiC or SiO₂, and no other material's, passivant's or step's energy was checked. r²SCAN's anharmonic X–H stretches were on average 2.6% from 12 measured ones, some of them on free surfaces. That failed our check, as it did no better between like cases than predicting no change. Against 10 measured levels of dangling bonds at Si and SiC under SiO₂, HSE06 was 0.58 eV off on average (28% of the gap). That failed our check, as it did no better between like cases than predicting no change. On Si its +1/0 levels were on average 0.31 eV too low (28%), and its 0/−1 levels 0.13 eV too high (12%). On SiC those of a C adatom over a second-layer C, which may not be the measured centre, were 2.01 eV too high (62%). Against 46 measured levels of main-group defects in bulk crystals, placed in the middle of such stacks' channels, HSE06 gave a value for 43, and was 0.13 eV off on average (7% of the gap). That missed our marks, but beat predicting no change between like cases. Against 24 measured levels of transition metals placed likewise, HSE06 was 0.18 eV off on average (13% of the gap). That passed our check. Against 9 measured levels in insulators, which are less surely assigned, HSE06 gave a value for 7, and was 0.54 eV off on average (8% of the insulator's calculated gap), mostly too low. That missed our marks, but beat predicting no change between like cases. Against 36 measured valence offsets at insulators, HSE06 was 0.73 eV off on average (36% of their size), mostly too low. That missed our marks, but beat predicting no change between like cases. HSE06's isotropic hyperfine couplings were a median of 22% from 9 measured ones. That missed our marks, but beat predicting no change between like cases."}], "members": [{"member": "0%: a vacancy of O, with orthorhombic HfO₂", "note": "In HSE06 these two charges are never the lowest together. In HSE06's charge +5, +4 and +3 the passivated vacancy has moved or spread, by the test that the bare one has. Such a charge's energies and levels include that rearrangement. Bare: In HSE06 these atoms have left their sites in the clean stack, by up to 1.6 Å: in charge +1, Si169. The energies and levels of such a charge include that rearrangement. With the passivant: In HSE06 these atoms have left their sites in the clean stack, by up to 2.6 Å: in charge +5 and +4, Si177, O225 and O244; in charge +3, +2 and +1, O225. The energies and levels of such a charge include that rearrangement. ", "HSE06": 2.2, "HISS": 2.76, "TASK": 1.63, "r²SCAN": 1.44}, {"member": "50%: a vacancy of O, with orthorhombic Hf₀.₅Zr₀.₅O₂", "note": "In HSE06 these two charges are never the lowest together. In HSE06's charge +5 the passivant has left the vacancy's neighbours, and bonds only to O225 and O229. The vacancy has itself moved or spread, so that charge's energies and levels include a rearrangement, which the bare defect's may lack. In HSE06's charge +4 the passivant has left the vacancy's neighbours, and bonds only to O225. That charge's energies and levels are those of the open vacancy with the passivant beside it. With the passivant: In HSE06 these atoms have left their sites in the clean stack, by up to 3.1 Å: in charge +5, +4, +3, +2 and +1, O225. The energies and levels of such a charge include that rearrangement. ", "HSE06": 2.1, "HISS": 2.65, "TASK": 1.5, "r²SCAN": 1.34}], "agreement": {"margin": 0.05, "HISS against HSE06": {"on_each_member's_sign": {"agree": 2, "disagree": 0}, "on_each_pair's_order": {"agree": 1, "disagree": 0}, "mean_difference": 0.555, "mean_absolute_difference_as_percent_of_the_mean_size": 25.8, "mean_absolute_difference_in_changes_between_members_as_percent_of_their_mean_size": 10.0}, "TASK against HSE06": {"on_each_member's_sign": {"agree": 2, "disagree": 0}, "on_each_pair's_order": {"agree": 1, "disagree": 0}, "mean_difference": -0.585, "mean_absolute_difference_as_percent_of_the_mean_size": 27.2, "mean_absolute_difference_in_changes_between_members_as_percent_of_their_mean_size": 30.0}, "r²SCAN against HSE06": {"on_each_member's_sign": {"agree": 2, "disagree": 0}, "on_each_pair's_order": {"agree": 1, "disagree": 0}, "mean_difference": -0.76, "mean_absolute_difference_as_percent_of_the_mean_size": 35.3, "mean_absolute_difference_in_changes_between_members_as_percent_of_their_mean_size": 0.0}}}, {"quantity": "the level +1/0 with the passivant, in eV over the valence edge of the material that each member names", "methods_and_checks": [{"for": ["0%: a vacancy of O, with orthorhombic HfO₂"], "about": "Plane-wave PAW DFT, with waves that fade out about a cutoff of 510 eV and end at 561, the one k-point (¼, ¼, ¼) and 0.01 eV of Gaussian smearing. The meta-GGA r²SCAN and the screened hybrid HSE06 each relaxed all the atoms, at a fixed lattice. The learned potential PET-MAD proposed the forms. Each defect is in its lowest held charge, and a group such as OH is whole unless a note says otherwise. A layer's band edges are calculated apart, in the same functional on a k-mesh, and lined up by the potential at its inner atoms. They are the bulk material's, and lack a thin layer's confinement, though a monolayer's are those of the lone sheet. A crystal's have r²SCAN's shift from spin–orbit coupling, which nothing else has, and a glass's lie in the tails of its bands. Against 10 measured activation energies of H₂'s reaction with dangling bonds and of the H's loss, with zero-point terms, HSE06 was 0.35 eV off on average (16% of their size). That missed our marks, but beat predicting no change between like cases. The others' mean misses were: HISS 0.36 eV (17%), r²SCAN 0.39 eV (18%). At the Si and Ge of a channel, its barriers counted from H₂ in the gas were on average 0.33 eV too low (21%), and its energies to free an H atom 0.48 eV too high (18%). Some of the measured barriers count from H₂ dissolved in the oxide, which could move that first error by 0.1 eV (6%) either way. Those are all in Si, SiGe, SiC or SiO₂, and no other material's, passivant's or step's energy was checked. r²SCAN's anharmonic X–H stretches were on average 2.6% from 12 measured ones, some of them on free surfaces. That failed our check, as it did no better between like cases than predicting no change. Against 10 measured levels of dangling bonds at Si and SiC under SiO₂, HSE06 was 0.58 eV off on average (28% of the gap). That failed our check, as it did no better between like cases than predicting no change. On Si its +1/0 levels were on average 0.31 eV too low (28%), and its 0/−1 levels 0.13 eV too high (12%). On SiC those of a C adatom over a second-layer C, which may not be the measured centre, were 2.01 eV too high (62%). Against 46 measured levels of main-group defects in bulk crystals, placed in the middle of such stacks' channels, HSE06 gave a value for 43, and was 0.13 eV off on average (7% of the gap). That missed our marks, but beat predicting no change between like cases. Against 24 measured levels of transition metals placed likewise, HSE06 was 0.18 eV off on average (13% of the gap). That passed our check. Against 9 measured levels in insulators, which are less surely assigned, HSE06 gave a value for 7, and was 0.54 eV off on average (8% of the insulator's calculated gap), mostly too low. That missed our marks, but beat predicting no change between like cases. Against 36 measured valence offsets at insulators, HSE06 was 0.73 eV off on average (36% of their size), mostly too low. That missed our marks, but beat predicting no change between like cases. HSE06's isotropic hyperfine couplings were a median of 22% from 9 measured ones. That missed our marks, but beat predicting no change between like cases. For orthorhombic HfO₂(100) on amorphous SiO₂, the HSE06 barrier for holes from orthorhombic HfO₂ into amorphous SiO₂, as a mean over its interfaces, is 0.52 eV (52%) under the median of 2 laboratories' measurements."}, {"for": ["50%: a vacancy of O, with orthorhombic Hf₀.₅Zr₀.₅O₂"], "about": "Plane-wave PAW DFT, with waves that fade out about a cutoff of 510 eV and end at 561, the one k-point (¼, ¼, ¼) and 0.01 eV of Gaussian smearing. The meta-GGA r²SCAN and the screened hybrid HSE06 each relaxed all the atoms, at a fixed lattice. The learned potential PET-MAD proposed the forms. Each defect is in its lowest held charge, and a group such as OH is whole unless a note says otherwise. A layer's band edges are calculated apart, in the same functional on a k-mesh, and lined up by the potential at its inner atoms. They are the bulk material's, and lack a thin layer's confinement, though a monolayer's are those of the lone sheet. A crystal's have r²SCAN's shift from spin–orbit coupling, which nothing else has, and a glass's lie in the tails of its bands. Against 10 measured activation energies of H₂'s reaction with dangling bonds and of the H's loss, with zero-point terms, HSE06 was 0.35 eV off on average (16% of their size). That missed our marks, but beat predicting no change between like cases. The others' mean misses were: HISS 0.36 eV (17%), r²SCAN 0.39 eV (18%). At the Si and Ge of a channel, its barriers counted from H₂ in the gas were on average 0.33 eV too low (21%), and its energies to free an H atom 0.48 eV too high (18%). Some of the measured barriers count from H₂ dissolved in the oxide, which could move that first error by 0.1 eV (6%) either way. Those are all in Si, SiGe, SiC or SiO₂, and no other material's, passivant's or step's energy was checked. r²SCAN's anharmonic X–H stretches were on average 2.6% from 12 measured ones, some of them on free surfaces. That failed our check, as it did no better between like cases than predicting no change. Against 10 measured levels of dangling bonds at Si and SiC under SiO₂, HSE06 was 0.58 eV off on average (28% of the gap). That failed our check, as it did no better between like cases than predicting no change. On Si its +1/0 levels were on average 0.31 eV too low (28%), and its 0/−1 levels 0.13 eV too high (12%). On SiC those of a C adatom over a second-layer C, which may not be the measured centre, were 2.01 eV too high (62%). Against 46 measured levels of main-group defects in bulk crystals, placed in the middle of such stacks' channels, HSE06 gave a value for 43, and was 0.13 eV off on average (7% of the gap). That missed our marks, but beat predicting no change between like cases. Against 24 measured levels of transition metals placed likewise, HSE06 was 0.18 eV off on average (13% of the gap). That passed our check. Against 9 measured levels in insulators, which are less surely assigned, HSE06 gave a value for 7, and was 0.54 eV off on average (8% of the insulator's calculated gap), mostly too low. That missed our marks, but beat predicting no change between like cases. Against 36 measured valence offsets at insulators, HSE06 was 0.73 eV off on average (36% of their size), mostly too low. That missed our marks, but beat predicting no change between like cases. HSE06's isotropic hyperfine couplings were a median of 22% from 9 measured ones. That missed our marks, but beat predicting no change between like cases."}], "members": [{"member": "0%: a vacancy of O, with orthorhombic HfO₂", "note": "In HSE06 these two charges are never the lowest together. In HSE06's charge +5, +4 and +3 the passivated vacancy has moved or spread, by the test that the bare one has. Such a charge's energies and levels include that rearrangement. Bare: In HSE06 these atoms have left their sites in the clean stack, by up to 1.6 Å: in charge +1, Si169. The energies and levels of such a charge include that rearrangement. With the passivant: In HSE06 these atoms have left their sites in the clean stack, by up to 2.6 Å: in charge +5 and +4, Si177, O225 and O244; in charge +3, +2 and +1, O225. The energies and levels of such a charge include that rearrangement. ", "HSE06": 2.03, "HISS": 2.58, "TASK": 0.78, "r²SCAN": 1.01}, {"member": "50%: a vacancy of O, with orthorhombic Hf₀.₅Zr₀.₅O₂", "note": "In HSE06 these two charges are never the lowest together. In HSE06's charge +5 the passivant has left the vacancy's neighbours, and bonds only to O225 and O229. The vacancy has itself moved or spread, so that charge's energies and levels include a rearrangement, which the bare defect's may lack. In HSE06's charge +4 the passivant has left the vacancy's neighbours, and bonds only to O225. That charge's energies and levels are those of the open vacancy with the passivant beside it. With the passivant: In HSE06 these atoms have left their sites in the clean stack, by up to 3.1 Å: in charge +5, +4, +3, +2 and +1, O225. The energies and levels of such a charge include that rearrangement. ", "HSE06": 2.22, "HISS": 2.77, "TASK": 1.01, "r²SCAN": 1.26}], "agreement": {"margin": 0.05, "HISS against HSE06": {"on_each_member's_sign": {"agree": 2, "disagree": 0}, "on_each_pair's_order": {"agree": 1, "disagree": 0}, "mean_difference": 0.55, "mean_absolute_difference_as_percent_of_the_mean_size": 25.9, "mean_absolute_difference_in_changes_between_members_as_percent_of_their_mean_size": 0.0}, "TASK against HSE06": {"on_each_member's_sign": {"agree": 2, "disagree": 0}, "on_each_pair's_order": {"agree": 1, "disagree": 0}, "mean_difference": -1.23, "mean_absolute_difference_as_percent_of_the_mean_size": 57.9, "mean_absolute_difference_in_changes_between_members_as_percent_of_their_mean_size": 21.1}, "r²SCAN against HSE06": {"on_each_member's_sign": {"agree": 2, "disagree": 0}, "on_each_pair's_order": {"agree": 1, "disagree": 0}, "mean_difference": -0.99, "mean_absolute_difference_as_percent_of_the_mean_size": 46.6, "mean_absolute_difference_in_changes_between_members_as_percent_of_their_mean_size": 31.6}}}, {"quantity": "the level 0/−1 with the passivant, in eV over the valence edge of the material that each member names", "methods_and_checks": [{"for": ["0%: a vacancy of O, with orthorhombic HfO₂"], "about": "Plane-wave PAW DFT, with waves that fade out about a cutoff of 510 eV and end at 561, the one k-point (¼, ¼, ¼) and 0.01 eV of Gaussian smearing. The meta-GGA r²SCAN and the screened hybrid HSE06 each relaxed all the atoms, at a fixed lattice. The learned potential PET-MAD proposed the forms. Each defect is in its lowest held charge, and a group such as OH is whole unless a note says otherwise. A layer's band edges are calculated apart, in the same functional on a k-mesh, and lined up by the potential at its inner atoms. They are the bulk material's, and lack a thin layer's confinement, though a monolayer's are those of the lone sheet. A crystal's have r²SCAN's shift from spin–orbit coupling, which nothing else has, and a glass's lie in the tails of its bands. Against 10 measured activation energies of H₂'s reaction with dangling bonds and of the H's loss, with zero-point terms, HSE06 was 0.35 eV off on average (16% of their size). That missed our marks, but beat predicting no change between like cases. The others' mean misses were: HISS 0.36 eV (17%), r²SCAN 0.39 eV (18%). At the Si and Ge of a channel, its barriers counted from H₂ in the gas were on average 0.33 eV too low (21%), and its energies to free an H atom 0.48 eV too high (18%). Some of the measured barriers count from H₂ dissolved in the oxide, which could move that first error by 0.1 eV (6%) either way. Those are all in Si, SiGe, SiC or SiO₂, and no other material's, passivant's or step's energy was checked. r²SCAN's anharmonic X–H stretches were on average 2.6% from 12 measured ones, some of them on free surfaces. That failed our check, as it did no better between like cases than predicting no change. Against 10 measured levels of dangling bonds at Si and SiC under SiO₂, HSE06 was 0.58 eV off on average (28% of the gap). That failed our check, as it did no better between like cases than predicting no change. On Si its +1/0 levels were on average 0.31 eV too low (28%), and its 0/−1 levels 0.13 eV too high (12%). On SiC those of a C adatom over a second-layer C, which may not be the measured centre, were 2.01 eV too high (62%). Against 46 measured levels of main-group defects in bulk crystals, placed in the middle of such stacks' channels, HSE06 gave a value for 43, and was 0.13 eV off on average (7% of the gap). That missed our marks, but beat predicting no change between like cases. Against 24 measured levels of transition metals placed likewise, HSE06 was 0.18 eV off on average (13% of the gap). That passed our check. Against 9 measured levels in insulators, which are less surely assigned, HSE06 gave a value for 7, and was 0.54 eV off on average (8% of the insulator's calculated gap), mostly too low. That missed our marks, but beat predicting no change between like cases. Against 36 measured valence offsets at insulators, HSE06 was 0.73 eV off on average (36% of their size), mostly too low. That missed our marks, but beat predicting no change between like cases. HSE06's isotropic hyperfine couplings were a median of 22% from 9 measured ones. That missed our marks, but beat predicting no change between like cases. For orthorhombic HfO₂(100) on amorphous SiO₂, the HSE06 barrier for holes from orthorhombic HfO₂ into amorphous SiO₂, as a mean over its interfaces, is 0.52 eV (52%) under the median of 2 laboratories' measurements."}, {"for": ["50%: a vacancy of O, with orthorhombic Hf₀.₅Zr₀.₅O₂"], "about": "Plane-wave PAW DFT, with waves that fade out about a cutoff of 510 eV and end at 561, the one k-point (¼, ¼, ¼) and 0.01 eV of Gaussian smearing. The meta-GGA r²SCAN and the screened hybrid HSE06 each relaxed all the atoms, at a fixed lattice. The learned potential PET-MAD proposed the forms. Each defect is in its lowest held charge, and a group such as OH is whole unless a note says otherwise. A layer's band edges are calculated apart, in the same functional on a k-mesh, and lined up by the potential at its inner atoms. They are the bulk material's, and lack a thin layer's confinement, though a monolayer's are those of the lone sheet. A crystal's have r²SCAN's shift from spin–orbit coupling, which nothing else has, and a glass's lie in the tails of its bands. Against 10 measured activation energies of H₂'s reaction with dangling bonds and of the H's loss, with zero-point terms, HSE06 was 0.35 eV off on average (16% of their size). That missed our marks, but beat predicting no change between like cases. The others' mean misses were: HISS 0.36 eV (17%), r²SCAN 0.39 eV (18%). At the Si and Ge of a channel, its barriers counted from H₂ in the gas were on average 0.33 eV too low (21%), and its energies to free an H atom 0.48 eV too high (18%). Some of the measured barriers count from H₂ dissolved in the oxide, which could move that first error by 0.1 eV (6%) either way. Those are all in Si, SiGe, SiC or SiO₂, and no other material's, passivant's or step's energy was checked. r²SCAN's anharmonic X–H stretches were on average 2.6% from 12 measured ones, some of them on free surfaces. That failed our check, as it did no better between like cases than predicting no change. Against 10 measured levels of dangling bonds at Si and SiC under SiO₂, HSE06 was 0.58 eV off on average (28% of the gap). That failed our check, as it did no better between like cases than predicting no change. On Si its +1/0 levels were on average 0.31 eV too low (28%), and its 0/−1 levels 0.13 eV too high (12%). On SiC those of a C adatom over a second-layer C, which may not be the measured centre, were 2.01 eV too high (62%). Against 46 measured levels of main-group defects in bulk crystals, placed in the middle of such stacks' channels, HSE06 gave a value for 43, and was 0.13 eV off on average (7% of the gap). That missed our marks, but beat predicting no change between like cases. Against 24 measured levels of transition metals placed likewise, HSE06 was 0.18 eV off on average (13% of the gap). That passed our check. Against 9 measured levels in insulators, which are less surely assigned, HSE06 gave a value for 7, and was 0.54 eV off on average (8% of the insulator's calculated gap), mostly too low. That missed our marks, but beat predicting no change between like cases. Against 36 measured valence offsets at insulators, HSE06 was 0.73 eV off on average (36% of their size), mostly too low. That missed our marks, but beat predicting no change between like cases. HSE06's isotropic hyperfine couplings were a median of 22% from 9 measured ones. That missed our marks, but beat predicting no change between like cases."}], "members": [{"member": "0%: a vacancy of O, with orthorhombic HfO₂", "note": "In HSE06 these two charges are never the lowest together. In HSE06's charge +5, +4 and +3 the passivated vacancy has moved or spread, by the test that the bare one has. Such a charge's energies and levels include that rearrangement. Bare: In HSE06 these atoms have left their sites in the clean stack, by up to 1.6 Å: in charge +1, Si169. The energies and levels of such a charge include that rearrangement. With the passivant: In HSE06 these atoms have left their sites in the clean stack, by up to 2.6 Å: in charge +5 and +4, Si177, O225 and O244; in charge +3, +2 and +1, O225. The energies and levels of such a charge include that rearrangement. ", "HSE06": 2.18, "HISS": 2.88, "TASK": 1.43, "r²SCAN": 1.45}, {"member": "50%: a vacancy of O, with orthorhombic Hf₀.₅Zr₀.₅O₂", "note": "In HSE06 these two charges are never the lowest together. In HSE06's charge +5 the passivant has left the vacancy's neighbours, and bonds only to O225 and O229. The vacancy has itself moved or spread, so that charge's energies and levels include a rearrangement, which the bare defect's may lack. In HSE06's charge +4 the passivant has left the vacancy's neighbours, and bonds only to O225. That charge's energies and levels are those of the open vacancy with the passivant beside it. With the passivant: In HSE06 these atoms have left their sites in the clean stack, by up to 3.1 Å: in charge +5, +4, +3, +2 and +1, O225. The energies and levels of such a charge include that rearrangement. ", "HSE06": 2.13, "HISS": 2.84, "TASK": 1.35, "r²SCAN": 1.4}], "agreement": {"margin": 0.05, "HISS against HSE06": {"on_each_member's_sign": {"agree": 2, "disagree": 0}, "on_each_pair's_order": {"agree": 0, "disagree": 0, "too_close_to_tell": 1}, "mean_difference": 0.705, "mean_absolute_difference_as_percent_of_the_mean_size": 32.7, "mean_absolute_difference_in_changes_between_members_as_percent_of_their_mean_size": 20.0}, "TASK against HSE06": {"on_each_member's_sign": {"agree": 2, "disagree": 0}, "on_each_pair's_order": {"agree": 0, "disagree": 0, "too_close_to_tell": 1}, "mean_difference": -0.765, "mean_absolute_difference_as_percent_of_the_mean_size": 35.5, "mean_absolute_difference_in_changes_between_members_as_percent_of_their_mean_size": 60.0}, "r²SCAN against HSE06": {"on_each_member's_sign": {"agree": 2, "disagree": 0}, "on_each_pair's_order": {"agree": 0, "disagree": 0, "too_close_to_tell": 1}, "mean_difference": -0.73, "mean_absolute_difference_as_percent_of_the_mean_size": 33.9, "mean_absolute_difference_in_changes_between_members_as_percent_of_their_mean_size": 0.0}}}]}